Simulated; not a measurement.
{"formula": "RbNpI2Br6", "space_group": "P-1", "property": "altermagnetism and spin splitting", "method": {"name": "r²SCAN+rVV10", "program": "dft", "known_error": "Its classing of a given order agreed with a second analysis for all 137 antiferromagnets in our tests, so it is as sure as the calculated order and structure."}, "notes": ["These values belong to the calculated collinear order, which may well not be the real one, and another order would have others.", "In the calculated order, spins are opposed in all of the Np–Np pairs at 6.82 Å and in none at 7.47 Å. The real crystal's pattern can be another.", "The values leave out spin–orbit coupling.", "The remaining notes are on the crystal's structure and ground state.", "A partly filled 5f shell has several states in r²SCAN, and a calculation can end in one that is up to 0.1 eV per atom above the lowest, with another gap and another ranking of the magnetic orders.", "The moments on neptunium are the spins alone, without the orbital moment, which opposes the spin and is usually as large or larger. The real moments on neptunium, and their order, may be quite different, or they may vanish.", "r²SCAN puts the filled 5f levels of neptunium too high and the empty ones too low, so the real gap may be much wider than r²SCAN's, as it was by 1.5 to 2 eV in our tests of three dioxides.", "With spin–orbit coupling a gap in r²SCAN+rVV10 is usually too narrow, so it needn't be nearer the real one than the gap without.", "r²SCAN+rVV10 can choose the wrong magnetic order, or give one to a crystal that really has none."], "caution": "The crystal's structure or ground state is in some doubt; see the notes after the results.", "values": {"is_altermagnet": false, "largest_spin_moment_within_a_sphere_μB": 2.4}, "structure": {"cell": {"a": 6.821, "b": 7.465, "c": 8.751, "alpha": 68.83, "beta": 80.78, "gamma": 63.89}, "sites": [["Rb", "1a", 0, 0, 0], ["Np", "1f", 0.5, 0, 0.5], ["I", "2i", 0.1608, 0.5277, 0.8906], ["Br", "2i", 0.0765, 0.1639, 0.573], ["Br", "2i", 0.416, 0.9701, 0.2232], ["Br", "2i", 0.4455, 0.4038, 0.3351]], "relaxed_in": "r²SCAN+rVV10", "starting_structure": "a calculated one from the Alexandria database"}, "ground_state": {"method": "r²SCAN+rVV10", "program": "dft", "energy_above_hull_meV_per_atom": 77, "magnetic_order": "antiferromagnetic", "kind_of_order_is_decided_in_this_method": false}, "notes_on_the_results": {"notes": ["It isn't an altermagnet, since a translation takes one spin's atoms to the other's, which makes the two spins' bands the same at every k-point. None of the orders that were searched is one.", "The remaining notes are on the crystal's structure and ground state.", "The crystal's relaxation moved far from the starting structure.", "The crystal's relaxation began in space group P1 with 10 atoms in the primitive cell, and ended within 0.03 Å of the higher symmetry of space group P-1.", "The magnetic order is undecided, since the lowest states are too close to rank with confidence.", "The gap depends on the order: in r²SCAN+rVV10 and on the same k-points, another state, with a net moment of 2.0 μB per formula unit, has a gap that is 0.10 eV narrower."]}}